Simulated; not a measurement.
{"formula": "Sr3Pd2Au3", "space_group": "Cmcm", "property": "orbital make-up of the electronic states", "method": {"name": "r²SCAN, with Löwdin's projections of the states", "program": "our DFT code", "known_error": "In our tests on 61 crystals, our DFT code and VASP agreed within 0.05 eV on a centre and 1 point on a share nine times in ten, but another choice of orbitals often changes a share by 10 to 60% of itself, and typically moves a centre by 0.1 eV, or by 0.3 for an early metal's d and 0.7 for a metal's p."}, "notes": ["Our DFT code projects the states on free atoms' orbitals, made orthogonal by Löwdin's method, and our own script averages over energy, so counts and shares are approximate.", "A shell's centre is the mean energy of the middle 80% of its filled states, over all its element's atoms, and its marks are the means around their 10% and 90% points. Its count includes its share of the bonds, so a formally empty shell has one too.", "Energies are from the Fermi level, and states are counted down to −12 eV. A shell may have gaps between its marks, so its centre is a mean and needn't be a level. Weight in a distant band can pull a mark far out, and the centre too.", "Densities of states are of both spins, and are converged to about 5%, except beside narrow peaks and in dips. Those at the Fermi level are averaged over about 0.1 eV, so beside a steep edge they take in its tail.", "The empty d shell of Sr is projected on for the shares, and not for the counts.", "The d shell of Sr is wide enough to take in part of the neighbours' states, so its weight at the Fermi level can be too high.", "These states are calculated without spin–orbit coupling, which would split Au 5d."], "caution": "Some of these results are doubtful; see the notes after them.", "structure": {"cell": {"a": 4.492, "b": 11.298, "c": 16.335}, "sites": [["Sr", "4c", 0, 0.1084, 0.25], ["Sr", "8f", 0, 0.3814, 0.0902], ["Pd", "8f", 0, 0.3178, 0.618], ["Au", "4c", 0, 0.8269, 0.25], ["Au", "8f", 0, 0.0926, 0.0535]], "relaxed_in": "r²SCAN", "starting_structure": "a calculated one from the Alexandria database"}, "values": {"filled_shells": {"Pd 4d": {"electrons_per_atom": 9.7, "centre_eV": -2.37, "lower_mark_eV": -4.5, "upper_mark_eV": -1.6}, "Au 5d": {"electrons_per_atom": 9.8, "centre_eV": -4.48, "lower_mark_eV": -5.3, "upper_mark_eV": -3.0}}, "states_at_the_fermi_level_per_eV_per_atom": 0.33, "mean_states_per_eV_per_atom_in_ranges_from_the_fermi_level": {"−1.5 to 0 eV": 0.4, "−0.3 to 0 eV": 0.32, "0 to 0.3 eV": 0.36, "0 to 1.5 eV": 0.47}, "shares_at_the_fermi_level_percent": {"Sr 4d": 38, "Pd 4d": 11, "Au 5d": 7, "the rest": 44}, "states_at_the_fermi_level_per_eV_per_atom_of_its_element": {"Sr 4d": 0.33, "Pd 4d": 0.15, "Au 5d": 0.059}}, "ground_state": {"method": "r²SCAN", "program": "our DFT code", "energy_above_hull_meV_per_atom": 26, "magnetic_order": "none"}, "notes_on_the_results": {"notes": ["Within 1.5 eV of the Fermi level the density of states, per eV and atom and averaged over about 0.1 eV, is highest (0.80) at −1.35 eV. It stays above half of that from −2.73 to −1.18 eV, which reaches beyond those 1.5 eV. Within 1.5 eV of the Fermi level it is lowest (0.30) at −0.65 eV.", "The rest of the states lies in shells that aren't named, such as most elements' outer s, or in no orbital, as between the atoms. At the Fermi level it is so large that the named shells are a poor description. Most metals' empty p shells aren't projected on, so their neighbours' counts and shares take in part of that weight."]}, "run_times": {"this_property": ["Our DFT code, r²SCAN single point with density of states, 2 runs (16 atoms, 243 k-points, 1,024-point k-mesh for the density of states): 1.9 to 3.0 min each on 16 vCPUs (Intel Xeon).", "Of these, the runs added for the analysis of the shells (methods run: r²SCAN) used 48 vCPU-minutes.", "Of these, the runs added for the analysis of the Fermi level (methods run: r²SCAN) used 30 vCPU-minutes.", "A calculation may also rest on runs that weren't added for it."]}}